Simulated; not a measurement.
{"formula": "LaNiCu", "space_group": "P-6m2", "property": "orbital make-up of the electronic states", "method": {"name": "r²SCAN, with Löwdin's projections of the states", "program": "our DFT code", "known_error": "In our tests on 61 crystals, our DFT code and VASP agreed within 0.05 eV on a centre and 1 point on a share nine times in ten, but another choice of orbitals often changes a share by 10 to 60% of itself, and typically moves a centre by 0.1 eV, or by 0.3 for an early metal's d and 0.7 for a metal's p."}, "notes": ["Our DFT code projects the states on free atoms' orbitals, made orthogonal by Löwdin's method, and our own script averages over energy, so counts and shares are approximate.", "A shell's centre is the mean energy of the middle 80% of its filled states, over all its element's atoms, and its marks are the means around their 10% and 90% points. Its count includes its share of the bonds, so a formally empty shell has one too.", "Energies are from the Fermi level, and states are counted down to −12 eV, or −17 for La 5d. A shell may have gaps between its marks, so its centre is a mean and needn't be a level. Weight in a distant band can pull a mark far out, and the centre too.", "Densities of states are of both spins, and are converged to about 5%, except beside narrow peaks and in dips. Those at the Fermi level are averaged over about 0.1 eV, so beside a steep edge they take in its tail.", "The rest of the states lies in shells that aren't named, such as most elements' outer s, or in no orbital, as between the atoms. Most metals' empty p shells aren't projected on, so their neighbours' counts and shares take in part of that weight.", "The d shell of La is wide enough to take in part of the neighbours' states, so its weight in the filled states and at the Fermi level can be too high.", "The f shell of La is empty in the free atom, so its count is mixed in from other states, and its weight in the filled states and at the Fermi level depends much on the projection."], "structure": {"cell": {"a": 4.175, "c": 3.94}, "sites": [["La", "1a", 0, 0, 0], ["Ni", "1d", "1/3", "2/3", 0.5], ["Cu", "1f", "2/3", "1/3", 0.5]], "relaxed_in": "r²SCAN", "starting_structure": "a calculated one from the Alexandria database"}, "values": {"filled_shells": {"La 5d": {"electrons_per_atom": 2.3, "centre_eV": -2.42, "lower_mark_eV": -4.5, "upper_mark_eV": -0.4}, "La 4f": {"electrons_per_atom": 0.2, "centre_eV": -1.86, "lower_mark_eV": -3.6, "upper_mark_eV": -0.4}, "Ni 3d": {"electrons_per_atom": 8.9, "centre_eV": -1.58, "lower_mark_eV": -2.9, "upper_mark_eV": -0.9}, "Cu 3d": {"electrons_per_atom": 9.7, "centre_eV": -3.33, "lower_mark_eV": -3.7, "upper_mark_eV": -2.2}}, "states_at_the_fermi_level_per_eV_per_atom": 0.65, "mean_states_per_eV_per_atom_in_ranges_from_the_fermi_level": {"−1.5 to 0 eV": 1.41, "−0.3 to 0 eV": 0.5, "0 to 0.3 eV": 0.79, "0 to 1.5 eV": 0.99}, "shares_at_the_fermi_level_percent": {"La 5d": 46, "Ni 3d": 22, "Cu 3d": 5, "La 4f": 4, "the rest": 24}, "states_at_the_fermi_level_per_eV_per_atom_of_its_element": {"La 5d": 0.89, "La 4f": 0.072, "Ni 3d": 0.42, "Cu 3d": 0.093}}, "ground_state": {"method": "r²SCAN", "program": "our DFT code", "energy_above_hull_meV_per_atom": 18, "magnetic_order": "none"}, "notes_on_the_results": {"notes": ["Within 1.5 eV of the Fermi level the density of states, per eV and atom and averaged over about 0.1 eV, is highest (4.24) at −1.35 eV. It stays above half of that from −1.98 to −1.18 eV, which reaches beyond those 1.5 eV. Within 1.5 eV of the Fermi level it is lowest (0.30) at −0.95 eV.", "The remaining notes are on the crystal's structure and ground state.", "Another structure of this formula, one built by analogy with a form of ThNiCu, in space group Pmma, lies 11 meV per atom below the crystal."]}, "run_times": {"this_property": ["Our DFT code, r²SCAN single point with density of states (3 atoms, 900 k-points, 5,508-point k-mesh for the density of states): 31 s on 4 vCPUs (Intel Xeon)."]}}